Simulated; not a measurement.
{"formula": "Bi5Rh2O12", "space_group": "C2/m", "property": "optical response and colour of a metal", "method": {"name": "r²SCAN", "program": "dft", "known_error": "In our tests on 21 metals, its reflectance near 633 nm missed the measured one by 4 percentage points in the median, but by 19 to 28 in copper, TiN and AuAl₂, and in an earlier test by 38 in VN."}, "notes": ["The spectrum is that of independent particles, without local fields or spin–orbit coupling. The free electrons' damping isn't calculated, but taken as 0.1 eV. The transitions between bands are smeared by 0.1 eV, and their lifetimes, which would smooth peaks and dips, are left out.", "A reflectance is a flat surface's at normal incidence, and the colour is that of its mirror reflection in daylight. They and ε are means over polarisations. The film is free-standing and has that mean ε, and the sunlight is AM1.5G. The sphere is far smaller than the wavelength, and a value for a range is a mean over photon energy. The dip is the lowest clear local minimum from 390 to 750 nm, and its place is only rough.", "Correlation, which makes the electrons of a narrow d band heavier, is left out, so the real plasma energies are probably lower.", "The lowest plasmon is taken as the first energy at which ε₁ rises through zero with an ε₂ under 2, or under 5 if that zero is sharp. The strongest peak of energy loss can lie far higher."], "values": {"unscreened_plasma_energy_of_free_electrons_eV": 1.39, "least_unscreened_plasma_energy_over_polarisations_eV": 0.78, "polarisation_of_plasmon_and_onset": "in the direction in which the crystal conducts best", "lowest_plasmon_eV": 1.6, "interband_onset_eV": null, "width_of_clear_window_above_plasmon_eV": 0.0, "reflectance_percent": {"450 nm": 22, "550 nm": 19, "633 nm": 15, "650 nm": 15}, "permittivity_at_633_nm": {"ε1": 4.8, "ε2": 1.9}, "dip_in_reflectance": {"wavelength_nm": 650, "reflectance_percent": 15}, "interband_ε2": {"0.5 eV": 36, "0.75 eV": 12, "1 eV": 5.2, "1.25 eV": 3.7, "1.5 eV": 2.8, "2 eV": 1.7, "3 eV": 3.2, "5 eV": 7.2}, "colour_CIELAB": {"L*": 50, "a*": -3, "b*": -8, "C*": 8}, "sunlight_absorbed_by_an_opaque_piece_percent": 72, "daylight_through_a_10_nm_film_percent": 78, "width_of_hyperbolic_range_eV": 0.64, "absorption_of_a_small_sphere_in_water_um2_per_um3": {"400 to 700 nm": 5.8, "700 to 1350 nm": 12}, "mean_interband_ε2_from_800_to_2500_nm": 9.2}, "structure": {"cell": {"a": 12.602, "b": 6.037, "c": 7.364, "beta": 106.76}, "sites": [["Bi", "2a", 0, 0, 0], ["Bi", "4i", 0.3043, 0, 0.6601], ["Bi", "4i", 0.3067, 0, 0.1446], ["Rh", "4h", 0, 0.2466, 0.5], ["O", "4i", 0.001, 0, 0.3239], ["O", "4i", 0.4975, 0, 0.6801], ["O", "8j", 0.1548, 0.25, 0.0807], ["O", "8j", 0.1627, 0.2624, 0.582]], "relaxed_in": "r²SCAN", "starting_structure": "a calculated one from the Alexandria database"}, "ground_state": {"method": "r²SCAN", "program": "dft", "energy_above_hull_meV_per_atom": 36, "magnetic_order": "none"}, "notes_on_the_results": {"notes": ["The free electrons' plasma energy is 1.39 eV (2.0 at 3° from a, 1.2 along b and 0.8 nearly perpendicular to the ab plane). The plasmon is given for light polarised in the direction in which the crystal conducts best. That polarisation's ε₁ first rises through zero at 0.20 eV, but with an ε₂ of 57 that is too damped to count as a plasmon. The lowest zero that is sharp, or has little loss, is the plasmon at 1.60 eV.", "Up to 8 eV, the mean ε₂ of the transitions between bands has local peaks of 42 at 0.4 eV and 8.9 at 5.6 eV. For light polarised in the direction in which the crystal conducts best, the ε₂ of the transitions between bands is already over 1 at 0.3 eV, the lowest energy that is looked at, so no onset is given. But it falls under 1 higher up. Counting only energies below 5 eV, it stays there longest from 1.99 eV, and that stretch ends at 2.44 eV. It is over 1 at the plasmon, so no clear window, in which it would stay under 1, opens there.", "At 633 nm, by axis, ε is 2.2 + 1.1i perpendicular to the bc plane, 5.7 + 0.94i along b and 6.3 + 3.5i along c. Depending on the polarisation, the reflectance runs from 6 to 23%, a contrast of 16 points by the unrounded values.", "Between 0.5 and 5 eV, a small sphere of it in water absorbs with its most prominent peak at 1.41 eV, where its cross-section for each volume is 18 μm² per μm³ and ε is −2.5 + 3.1i for the polarisation that absorbs most. By 5 eV that cross-section has risen further, to 26. The sphere's plasmon needs ε₁ near −3.5 and a small ε₂.", "From 0.63 eV to 1.27 eV the crystal is hyperbolic: ε₁ is negative for one polarisation and positive for another, and in both larger in size than ε₂. The loss matters least at 0.91 eV, where ε is −14 + 6.4i at 5° from a and 8.7 + 4.1i nearly perpendicular to the ab plane. Its lower end is set by the negative ε₁, and just beyond it ε is −40 + 41i at 6° from a. Its upper end is set by the negative ε₁, and just beyond it ε is −4.4 + 4.4i nearly perpendicular to the bc plane."]}, "run_times": {"this_property": ["r²SCAN single point with independent-particle optics (19 atoms, 240 k-points, 120-point k-mesh for the optics, 184 bands, k·p interpolation between the k-points): 48 s on 16 vCPUs (AMD EPYC)."]}}